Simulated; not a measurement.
{"formula": "La2CoNi", "space_group": "Amm2", "property": "plasma frequency and Fermi velocity", "method": {"name": "r²SCAN", "program": "The DFT code and BoltzTraP2 26.3.1", "known_error": "In our tests on 28 metals, its plasma frequencies missed the measured ones by 13% in the median and were mostly too high, most of all in the magnets Fe and FeSn, at 1.7 and 2.6 times the measured."}, "notes": ["BoltzTraP2 interpolated the bands from 198 irreducible k-points. The sums over the Fermi surface are at 300 K, without spin–orbit coupling. The plasma frequency is Drude's, unscreened. All electrons are taken to have one mean free path λ, which isn't calculated. Correlations that make electrons heavier are left out.", "These are the figures of the magnetic order that is given, and can change much with that order.", "The remaining notes are on the crystal's structure and ground state.", "r²SCAN puts the magnetic metals Cr, Fe and Co too low in energy beside many of their compounds, so one that has been made can seem unstable, most of all where that element is among its competing phases.", "r²SCAN can give a metal moments that are too large, or that the real one lacks, and can choose the wrong order."], "values": {"plasma_frequency_eV": 2.41, "rms_fermi_velocity_1e5_m_per_s": 2.91, "resistivity_times_mean_free_path_1e-16_ohm_m2": 26.0, "lowest_plasma_frequency_eV": 1.34, "highest_plasma_frequency_eV": 3.07, "resistivity_times_mean_free_path_along_best_axis_1e-16_ohm_m2": 16.7, "resistivity_times_mean_free_path_along_worst_axis_1e-16_ohm_m2": 75.5}, "structure": {"cell": {"a": 3.967, "b": 3.932, "c": 12.358}, "sites": [["La", "2a", 0, 0, 0], ["La", "2b", 0.5, 0, 0.2696], ["Co", "2a", 0, 0, 0.6847], ["Ni", "2b", 0.5, 0, 0.5696]], "relaxed_in": "r²SCAN", "starting_structure": "a calculated one from the Alexandria database"}, "ground_state": {"method": "r²SCAN", "program": "dft", "energy_above_hull_meV_per_atom": 89, "magnetic_order": "antiferromagnetic"}, "notes_on_the_results": {"notes": ["The plasma frequency is 3.07 eV along a, 2.49 along b and 1.34 along c, with a root mean square of 2.41. On their own k-mesh, these sums have 0.63 states per eV and atom at the Fermi level.", "The resistivity times λ is 16.7 × 10⁻¹⁶ Ω m² along a, 23.7 along b and 75.5 along c, with a harmonic mean of 26.0."]}, "run_times": {"this_property": ["r²SCAN single point with band energies, 3 runs (8 atoms, 480 k-points, spin-polarised): from 34 s (bands at 80 k-points) to 57 s (bands at 320 k-points) on 16 vCPUs (AMD EPYC), summing to 2.2 min.", "BoltzTraP2, band interpolation and Boltzmann transport, 2 runs (8 atoms, 18 bands): 5 s (80 irreducible k-points) and 5 s (198 irreducible k-points) on 4 vCPUs (AMD EPYC).", "Together these used 36 vCPU-minutes."]}}